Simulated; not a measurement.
{"formula": "GaPu3S6", "space_group": "Cmc2_1", "property": "Bader charges", "method": {"name": "r²SCAN, with Bader's analysis of the density", "program": "our DFT code", "known_error": "In our tests on over 100 crystals, our DFT code's and VASP's mean charges of an element differed by 0.01 e in the median, and by about 0.3 e at most, in perchlorates, where our DFT code's match a calculation with all the electrons."}, "notes": ["Sites are numbered by element in the order of the structure's list, and are given only where an element's atoms differ by 0.05 e or more.", "A Bader charge is not an oxidation state: in a salt it's usually smaller, and in an alloy it also counts how the atoms share the space.", "Our own script averages the atoms' charges, and gives any maximum of the density on a bond between two like atoms of a non-metal or metalloid to those atoms.", "The values leave out spin–orbit coupling.", "The remaining notes are on the crystal's structure and ground state.", "A partly filled 5f shell has several states in r²SCAN, and a calculation can end in one that is up to 0.1 eV per atom above the lowest, with another gap and another ranking of the magnetic orders.", "r²SCAN puts the filled 5f levels of plutonium too high and the empty ones too low, so the real gap may be much wider than r²SCAN's.", "r²SCAN can choose the wrong magnetic order, or give one to a crystal that really has none."], "caution": "The crystal's structure or ground state is in some doubt; see the notes after the results.", "values": {"mean_charges_e": {"Ga": 1.31, "Pu": 1.86, "S": -1.15}, "charges_of_unlike_sites_e": {"S1": -1.15, "S2": -1.12, "S3": -1.18, "S4": -1.13}, "mean_basin_volumes_Å3": {"Ga": 12.9, "Pu": 20.7, "S": 28.0}}, "structure": {"cell": {"a": 10.848, "b": 13.625, "c": 6.572}, "sites": [["Ga", "4a", 0, 0.1955, 0], ["Pu", "4a", 0, 0.3938, 0.3881], ["Pu", "8b", 0.1863, 0.101, 0.453], ["S", "4a", 0, 0.0403, 0.1365], ["S", "4a", 0, 0.2139, 0.6568], ["S", "8b", 0.16, 0.4775, 0.6705], ["S", "8b", 0.1635, 0.2632, 0.1684]], "relaxed_in": "r²SCAN", "starting_structure": "a calculated one from the Alexandria database"}, "ground_state": {"method": "r²SCAN", "program": "our DFT code", "energy_above_hull_meV_per_atom": 0, "magnetic_order": "ferromagnetic"}, "notes_on_the_results": {"notes": ["The remaining notes are on the crystal's structure and ground state.", "The ground state's moments on plutonium are the spins alone, without the orbital moments that spin–orbit coupling brings. The real moments on plutonium, and their order, may be quite different, or they may vanish."]}, "run_times": {"this_property": ["Our DFT code, r²SCAN single point with Bader charges (20 atoms, 96 k-points, spin-polarised): 4.5 min on 16 vCPUs (Intel Xeon)."]}}